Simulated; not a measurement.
{"film": "amorphous In–Ga–Zn oxide (In:Ga:Zn = 4:2:3)", "defect": "an oxygen vacancy", "method": "Plane-wave PAW DFT in VASP 6.6.1, with the potentials In_d, Ga_d_GW, Zn, O and H, at 450 eV, in a periodic amorphous cell of about 72 metal atoms, made self-consistent at the one k-point (¼, ¼, ¼). Each run begins with a rough one in PBEsol, which in a charged cell gives a BRMIX warning, as it starts from neutral atoms. Every run is a single point at a structure that r²SCAN relaxed in our DFT code, in a cell that a learned potential had quenched. A defect's structure is a minimum from a search about one site. It needn't be the lowest there, nor its charge the stable one. The cell has one defect for about 100 O, and a uniform background cancels any charge. Its O are matched to the perfect film's by the least movement, which also names any vacant site, and a distance from the defect is from the nearest of that site and its H. r²SCAN and LAK are meta-GGAs, and HSE06 is a screened hybrid. A quadrupole coupling, as NMR sees it, is C_Q = eQV_zz/h, where V_zz is the largest principal value in size of the electric field gradient at the nucleus, with the atoms at rest and no spin. η is that tensor's asymmetry, from 0 to 1, and near 1 the sign of C_Q means little. Q is 2.85783 for ²H, −25.58 for ¹⁷O, 772 for ¹¹⁵In, 107 for ⁷¹Ga and 122 for ⁶⁷Zn, in mb (Pyykkö, Mol. Phys. 116, 1328, 2018), the last good to 8%. The cores are frozen, so their polarisation is left out. The atoms described are any H, any hydroxyl's O, the nearest metal to any H on metal and, where electrons are trapped, the nearby metal or pair of metals whose spheres gain most s electrons in r²SCAN. Beside an H, those must also match the metals that hold the electrons in our DFT code. If that leaves no O or no metal, the most changed one is added, which is that within 4 Å whose 1s level the defect moves most, up or down. In, Ga and Zn count as bonded to O within 2.65, 2.35 and 2.5 Å, and to H within 2.45, 2.2 and 2.25, and H to O within 1.3.", "film's_making": "The film is modelled by 6 cubic, periodic and stoichiometric cells of 168 atoms, with no surface and no hydrogen of their own. A learned potential cooled each from a melt, at 10 K/ps from 1,900 to 700 K, at no pressure. 2 more of this film's cells were dropped for beginning to crystallise. r²SCAN relaxed the cells to zero pressure, though a cube keeps a shear stress of about 1 GPa, and aged them: it put a vacancy (neutral, and +2) or a proton at each O, or a hydride beside each metal atom, relaxed, undid that and relaxed again, and kept any form that was over 0.04 eV lower with no O–O or metal–metal bond. A wider search can still find lower ones. A sputtered or ALD film isn't made so, and its structure may differ.", "known_errors": "Against PySCF's r²SCAN with all electrons in 11 small molecules, the gradients at In, Ga and Zn were on average 10 to 12% too small with the usual potentials, and 2 to 4% with semicore ones, which free the next s and p shells. With either they were about 4% too small at O, and 3% too large at H. In four cells of amorphous InGaZnO₄, semicore potentials raised In's by 10%, Ga's by 9% and Zn's by 4%. No value here is corrected for that. In five defects' cells with the usual potentials, a cutoff of 600 eV or four k-points moved an element's in r²SCAN by under 1% on average. No larger cell was tried, and no second code has repeated a film.", "lab_check": "Against seven measured couplings of Zn, Ga and O in crystalline oxides and hydroxides, r²SCAN's median miss was 20%, which misses our bar of 15%, LAK's 20% and HSE06's 18%. r²SCAN's were 20 to 26% too small at three Ga, 43% at the one Zn, and up to 17% too large at three O. With semicore potentials, which we tried afterwards, its median miss was 18%. We found none at In or H, or in a film.", "series": "Quadrupole couplings: oxygen vacancies in amorphous In–Ga–Zn oxide (In:Ga:Zn = 4:2:3)", "cell": {"name": "cell 6, site 97", "atoms_with_no_defect": "In32 Ga16 Zn24 O96", "side_Å": 13.03, "film's_density_g/cm³": 6.04}, "charge": "0", "metals_about_the_vacant_site_in_the_perfect_film": "InGaZn", "atoms_within_4_Å_of_the_defect_or_described_below,_by_their_numbers_in_this_cell,_xyz_in_Å": "the vacant site: 0.00 0.00 0.00; In 20: 0.31 -0.44 -1.25; Zn 50: 1.28 1.19 0.63; Zn 52: -1.45 2.31 0.03; O 119: -0.06 2.31 1.58; O 107: 0.03 -2.70 -0.93; O 78: -1.47 -0.83 2.40; O 117: -0.29 2.65 -1.53; Ga 35: -2.84 -0.49 1.20; O 148: 2.68 -0.48 -1.57; O 149: -2.83 -1.34 -0.38; O 155: 2.05 -2.07 1.24; O 154: -2.20 0.70 -2.25; O 132: -2.61 1.37 1.36; In 29: -1.14 1.21 3.01; O 123: -0.05 -1.05 -3.28; Ga 33: 0.82 -3.30 0.65; O 94: 3.03 0.95 1.46; O 89: 2.26 2.62 -0.64; In 21: 3.67 -1.34 0.21; In 6: -2.10 -3.28 -0.68", "about_this_form": ["In r²SCAN this form's highest filled level lies 0.3 to 0.7 eV under the conduction edge. "], "nuclei": [{"nucleus": "¹⁷O of atom 117", "is": "the most changed O within 4 Å", "neighbours_(and_how_many_O_each_metal_has)": "Ga at 1.87 Å (5 O), Zn at 1.97 Å (4 O), In at 2.11 Å (6 O)", "from_the_defect_Å": 3.07, "in_the_perfect_film": "Ga at 1.97 Å (5 O), Zn at 2.06 Å (5 O), In at 2.17 Å (6 O), In at 2.20 Å (5 O)", "moved_from_there_Å": 0.21, "in_the_perfect_film_in_r²SCAN": {"C_Q_MHz": -2.33, "η": 0.41}, "C_Q_MHz": {"r²SCAN": 3.5, "LAK": 3.3, "HSE06": 3.69}, "η": {"r²SCAN": 0.49, "LAK": 0.48, "HSE06": 0.53}}, {"nucleus": "¹¹⁵In of atom 20", "is": "a metal with a share of the trapped electrons", "neighbours": "O at 2.15, 2.29 and 2.39 Å; nearest metal Zn at 2.67 Å", "from_the_defect_Å": 1.36, "in_the_perfect_film": "O at 2.10, 2.11, 2.20, 2.21 and 2.30 Å; nearest metal Zn at 3.14 Å", "moved_from_there_Å": 1.15, "s_electrons_gained_in_r²SCAN": 0.26, "in_the_perfect_film_in_r²SCAN": {"C_Q_MHz": 217, "η": 0.62}, "C_Q_MHz": {"r²SCAN": -453, "LAK": -460, "HSE06": -478}, "η": {"r²SCAN": 0.13, "LAK": 0.12, "HSE06": 0.13}}], "other_atoms_within_4_Å": {"columns": "the atom (and its neighbours), its distance from the defect in Å, C_Q in MHz in the perfect film in r²SCAN, the same here in r²SCAN, LAK and HSE06, and η here in r²SCAN", "rows": ["Zn 50 (3 O, was 4 O) 1.86 30.4 17.6 18.3 18.5 0.94", "Zn 52 (4 O, was 5 O) 2.73 31.2 40.0 40.9 40.2 0.28", "O 119 (In2Zn2) 2.80 1.70 2.38 2.17 2.52 0.62", "O 107 (In3Ga, was In2Ga) 2.85 4.74 -2.88 -2.74 -3.04 0.15", "O 78 (InGa2) 2.94 4.84 4.73 4.33 4.99 0.27", "Ga 35 (4 O) 3.12 -17.9 -19.0 -19.1 -19.7 0.97", "O 148 (In4) 3.14 2.34 1.62 1.53 1.80 0.33", "O 149 (In2Ga, was InGaZn) 3.16 3.84 5.27 5.00 5.48 0.59", "O 155 (InGaZn) 3.17 4.95 4.36 4.04 4.58 0.52", "O 154 (In2Zn) 3.22 -3.55 -3.00 -2.79 -3.25 0.58", "O 132 (InGaZn2) 3.24 -2.63 1.28 1.29 1.23 0.36", "In 29 (5 O) 3.44 -218 214 211 225 0.73", "O 123 (In2Zn2) 3.44 -2.49 1.32 1.29 1.42 0.46", "Ga 33 (4 O) 3.46 -19.1 15.5 15.5 16.2 0.19", "O 94 (InZn2, was In2Zn2) 3.50 2.27 2.92 2.65 3.10 0.42", "O 89 (In2GaZn) 3.52 2.55 3.21 3.10 3.35 0.93", "In 21 (5 O, was 6 O) 3.91 -259 -237 -235 -249 0.75", "In 6 (5 O) 3.95 -115 146 145 156 0.37"]}, "run_times": ["r²SCAN ground state, with core levels and field gradients, in VASP, 2 runs (167 to 168 atoms): 496 to 711 s each on 16 vCPUs (AMD EPYC).", "LAK ground state, with core levels and field gradients, in VASP (167 atoms): 1,006 s on 16 vCPUs (AMD EPYC).", "HSE06 ground state, with core levels and field gradients, in VASP (167 atoms): 3,115 s on 16 vCPUs (AMD EPYC)."]}